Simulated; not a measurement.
{"material": "amorphous SiO₂/largely crystalline HfO₂ with an oxide layer of 50% Ac and 50% Tl, at 3.6×10¹⁴ cations/cm²", "family": "thinner and thicker dipole layers between amorphous silica and largely crystalline hafnia", "design": {"dopant": "Ac", "codopant": "Tl", "share": 50, "cations": 4}, "added_cations_1e14_per_cm2": {"Ac": 1.81, "Tl": 1.81}, "method": "Learned potentials made this structure. NEP89 quenched the two films, and PET-MAD relaxed them, and then, with every mass set to 25 u, melted the middle of the stack at 5000 K, held it at 3200 K for 4.5 ps, cooled it to 1400 K in 9 ps and then to 100 K, and relaxed it. r²SCAN at 500 eV (PAW, Γ point, dipole correction) then relaxed it for up to 12 steps, towards 0.12 eV/Å. Atoms tagged 0 stayed where the potentials put them, and those tagged 2 moved as one body. The undoped stacks' and crystalline oxides' values were calculated beforehand in the DFT code, with the same PAW files. A threshold shift is the vacuum step of a blank, which is the same stack with a layer of HfO₂, less this stack's. The blank's layer has as many cations as this one. What HSE06 adds to the blank is taken from a blank with eight. No cell was tested for whether bonds still join the silica to the hafnia.", "check_against_measurements": "At this dose the method failed its check. With La, Al and Y, mean shifts from the blank were 0.165 V off, where predicting no shift gives 0.166, though the three came out in the measured order. From the stack with no layer, which wasn't the check's zero, they were 0.05 V off. The measured values were interpolated or scaled from other doses, and the other elements and quantities are unchecked at this one. No measured shift was compared for Ac. No measured shift was compared for Tl.", "limits": "There is no silicon channel, gate metal or fixed charge, and the layer was put at the interface by hand. The potentials have no explicit long-range electrostatics. PET-MAD's energies favour large dipoles more than r²SCAN's do, so it probably exaggerates differences between layers. The slab's free faces can set its gap. The melt's height is fixed by an assumed volume for each oxide, which the added thickness mostly repeats.", "note": "This is one small glass. Its step scatters from glass to glass by 0.6 to 1.2 V, depending on the layer, so only the mean of many is a prediction. A state's shares are as the DFT code divides it among the atoms, and another division would give other shares.", "zero_of_the_shifts": "The blank only adds HfO₂ to HfO₂, which should shift nothing, yet its vacuum step lies 0.21 ± 0.05 V from that of the stack with no layer, for an unknown cause. So the zero of these shifts is unsure by about that much, and those from the blank were mostly more negative than the measured ones.", "threshold_shift_of_all_cells_V": {"mean": -0.551, "standard_error": 0.073, "cells": 127, "mean_from_the_stack_with_no_layer": -0.332}, "r2SCAN": {"vacuum_step_hafnia_less_silica_eV": -1.636, "slab_gap_eV": 3.87, "highest_filled_state_shares": {"O": 0.68, "Si": 0.0, "Hf": 0.03, "Tl": 0.27, "Ac": 0.02}, "lowest_empty_state_shares": {"O": 0.4, "Si": 0.01, "Hf": 0.29, "Tl": 0.3, "Ac": 0.0}, "threshold_shift_V": -0.066, "largest_force_left_eV_per_angstrom": 0.108, "dopants": {"Ac": {"effective_coordination_number": 3.78, "oxygen_bond_angstrom": 2.386, "share_of_its_oxygens_on_Si": 0.75, "share_of_its_oxygens_on_Hf": 0.38}, "Tl": {"effective_coordination_number": 2.58, "oxygen_bond_angstrom": 2.461, "share_of_its_oxygens_on_Si": 0.5, "share_of_its_oxygens_on_Hf": 0.67}}, "Si_O_Si_bridges": 44, "oxygens_on_one_Si": 8, "O_O_bonds": 0}, "structure_from_the_learned_potentials": {"cell_angstrom": [10.5, 10.5, 28.0], "elements": "O Si Si O O Si Si O O Si O O Si O O O O O Si O O O O O O O O O Si O O Si O O O Si Si O O O Si O O O Si O O Si O O Si Si Si O Si O O O O Si O O Si Si Si O Si Si O O O O O O Hf O Hf Hf O O O O Hf Hf O Hf O O O O O O Hf Hf O O Hf Hf O O Hf O O Hf Hf O O O O Hf Hf O O Hf O O Hf O O O O O Hf O O Hf O Hf O Hf O O O O Hf O O O Hf O O O O Hf O O Tl O Ac Ac O Tl", "tags": "01110100000101101000111101010101000000001111011110100011100101011101100111221122212122111222121122112212222111121121112212121211122222121122112111111111", "positions_angstrom": [[0.079, 10.281, 7.635], [7.44, 2.048, 15.251], [7.151, 5.707, 11.026], [0.536, 3.533, 9.694], [1.404, 2.57, 7.431], [6.839, 3.284, 9.138], [5.028, 10.358, 6.999], [2.867, 2.865, 5.321], [10.083, 4.404, 7.654], [9.795, 4.608, 6.043], [2.537, 8.238, 8.403], [8.289, 2.879, 9.863], [1.362, 2.436, 5.809], [9.261, 9.193, 11.722], [4.63, 0.374, 10.984], [9.0, 10.304, 5.476], [8.005, 7.06, 10.672], [5.268, 10.115, 8.578], [1.043, 3.939, 8.231], [8.203, 4.44, 5.692], [8.659, 9.176, 9.17], [5.654, 6.19, 11.567], [2.682, 2.022, 10.796], [0.687, 9.111, 9.959], [4.459, 1.349, 6.695], [1.106, 0.2, 12.036], [0.972, 0.906, 5.419], [4.498, 8.216, 10.307], [0.024, 10.211, 5.997], [0.788, 5.518, 12.574], [4.045, 9.175, 6.466], [4.363, 1.996, 10.855], [6.815, 3.069, 7.475], [0.403, 8.743, 5.476], [2.076, 5.134, 7.836], [9.358, 0.05, 8.687], [3.682, 5.298, 8.058], [0.218, 3.483, 5.282], [10.279, 6.094, 5.593], [7.656, 1.917, 5.356], [4.311, 6.676, 10.781], [1.08, 8.112, 12.346], [7.73, 4.976, 12.336], [1.971, 2.349, 13.371], [0.621, 7.326, 6.216], [4.0, 5.582, 9.62], [4.731, 2.908, 12.103], [5.266, 9.654, 10.141], [6.725, 9.392, 10.832], [2.228, 7.192, 6.005], [0.407, 9.349, 11.544], [4.264, 2.882, 6.167], [7.805, 0.562, 6.221], [8.265, 0.832, 7.766], [9.841, 2.561, 10.259], [5.486, 2.495, 9.685], [6.826, 4.851, 9.665], [6.435, 10.212, 6.217], [4.238, 3.925, 7.424], [1.531, 6.641, 11.772], [4.31, 6.599, 7.304], [1.239, 6.629, 10.151], [3.308, 7.849, 7.014], [1.477, 1.812, 11.966], [1.124, 7.836, 9.064], [9.946, 1.001, 9.82], [7.058, 3.302, 5.904], [8.159, 8.676, 10.618], [3.168, 6.53, 11.922], [5.545, 3.432, 5.287], [0.199, 7.421, 7.801], [6.24, 2.207, 14.242], [9.809, 7.178, 18.892], [8.599, 7.066, 15.108], [4.231, 3.737, 21.192], [0.349, 3.74, 22.666], [6.002, 8.944, 18.578], [3.253, 7.258, 17.532], [5.646, 5.492, 20.709], [3.117, 5.487, 20.904], [2.791, 0.236, 22.714], [9.849, 5.347, 16.949], [6.895, 1.986, 22.292], [0.65, 5.48, 18.504], [8.368, 5.487, 20.904], [6.896, 8.985, 22.292], [4.504, 0.149, 19.055], [1.808, 7.224, 18.942], [4.544, 7.256, 19.095], [8.04, 7.235, 22.716], [5.6, 3.74, 22.664], [5.644, 1.99, 20.707], [3.399, 3.999, 17.116], [1.646, 8.984, 22.294], [7.003, 0.304, 18.632], [9.78, 3.805, 19.066], [1.646, 5.486, 22.295], [4.232, 7.237, 21.193], [9.816, 9.005, 17.05], [8.416, 3.38, 15.215], [1.645, 1.986, 22.292], [0.35, 0.24, 22.665], [1.702, 3.507, 18.217], [9.483, 3.737, 21.192], [9.482, 7.238, 21.192], [0.349, 7.241, 22.668], [0.395, 1.991, 20.709], [6.947, 2.24, 16.844], [9.769, 0.152, 19.068], [8.505, 7.188, 17.11], [5.974, 5.503, 18.602], [3.118, 8.986, 20.904], [4.628, 5.671, 17.061], [8.47, 3.776, 17.386], [8.041, 0.236, 22.715], [4.156, 1.944, 17.27], [8.541, 0.084, 17.273], [2.09, 5.66, 16.981], [2.79, 7.234, 22.717], [3.117, 1.988, 20.903], [7.307, 5.43, 17.014], [8.367, 8.987, 20.904], [3.398, 0.039, 17.377], [2.792, 3.736, 22.718], [9.616, 1.953, 17.213], [9.481, 0.238, 21.191], [2.104, 8.892, 17.035], [5.772, 2.039, 18.58], [7.31, 8.917, 16.939], [4.231, 0.238, 21.191], [5.599, 0.241, 22.665], [0.397, 5.491, 20.71], [8.368, 1.988, 20.902], [5.599, 7.24, 22.668], [0.635, 8.948, 18.551], [0.396, 8.99, 20.708], [1.742, 0.423, 18.433], [4.61, 8.914, 17.083], [6.896, 5.486, 22.294], [5.646, 8.99, 20.709], [7.082, 7.226, 18.775], [4.512, 3.822, 18.976], [8.041, 3.736, 22.716], [0.464, 1.986, 18.662], [10.447, 2.496, 11.772], [7.044, 3.692, 18.873], [7.121, 8.958, 14.212], [8.176, 0.604, 15.303], [9.542, 5.226, 14.03], [5.343, 4.296, 13.708], [3.686, 3.664, 15.231], [3.358, 1.249, 14.592]]}, "structure_after_r2SCAN": {"cell_angstrom": [10.5, 10.5, 28.0], "elements": "O Si Si O O Si Si O O Si O O Si O O O O O Si O O O O O O O O O Si O O Si O O O Si Si O O O Si O O O Si O O Si O O Si Si Si O Si O O O O Si O O Si Si Si O Si Si O O O O O O Hf O Hf Hf O O O O Hf Hf O Hf O O O O O O Hf Hf O O Hf Hf O O Hf O O Hf Hf O O O O Hf Hf O O Hf O O Hf O O O O O Hf O O Hf O Hf O Hf O O O O Hf O O O Hf O O O O Hf O O Tl O Ac Ac O Tl", "tags": "01110100000101101000111101010101000000001111011110100011100101011101100111221122212122111222121122112212222111121121112212121211122222121122112111111111", "positions_angstrom": [[0.079, 10.281, 7.635], [8.281, 1.453, 15.218], [7.227, 5.664, 10.999], [0.528, 3.522, 9.692], [1.404, 2.57, 7.431], [6.823, 3.272, 9.143], [5.028, 10.358, 6.999], [2.867, 2.865, 5.321], [10.083, 4.404, 7.654], [9.795, 4.608, 6.043], [2.537, 8.238, 8.403], [8.266, 2.834, 9.861], [1.362, 2.436, 5.809], [9.271, 9.213, 11.715], [4.492, 0.24, 10.909], [9.0, 10.304, 5.476], [7.965, 7.093, 10.667], [5.268, 10.115, 8.578], [1.043, 3.939, 8.231], [8.203, 4.44, 5.692], [8.669, 9.174, 9.168], [5.72, 6.035, 11.587], [2.695, 2.078, 10.901], [0.696, 9.124, 9.957], [4.459, 1.349, 6.695], [1.095, 0.211, 12.034], [0.972, 0.906, 5.419], [4.757, 8.081, 10.136], [0.024, 10.211, 5.997], [1.168, 5.44, 12.525], [4.045, 9.175, 6.466], [4.372, 1.879, 10.927], [6.815, 3.069, 7.475], [0.403, 8.743, 5.476], [2.076, 5.134, 7.836], [9.358, 0.05, 8.687], [3.682, 5.298, 8.058], [0.218, 3.483, 5.282], [10.279, 6.094, 5.593], [7.656, 1.917, 5.356], [4.439, 6.622, 10.755], [1.065, 8.106, 12.349], [7.941, 4.85, 12.187], [1.818, 2.344, 13.471], [0.621, 7.326, 6.216], [4.016, 5.521, 9.628], [4.836, 2.484, 12.314], [5.309, 9.606, 10.108], [6.764, 9.501, 10.839], [2.228, 7.192, 6.005], [0.411, 9.346, 11.544], [4.264, 2.882, 6.167], [7.805, 0.562, 6.221], [8.265, 0.832, 7.766], [9.824, 2.553, 10.235], [5.482, 2.505, 9.778], [6.876, 4.854, 9.605], [6.435, 10.212, 6.217], [4.238, 3.925, 7.424], [1.656, 6.702, 11.744], [4.31, 6.599, 7.304], [1.241, 6.643, 10.149], [3.308, 7.849, 7.014], [1.465, 1.818, 12.015], [1.124, 7.843, 9.065], [9.96, 0.998, 9.819], [7.058, 3.302, 5.904], [8.154, 8.705, 10.626], [3.28, 6.8, 11.844], [5.545, 3.432, 5.287], [0.199, 7.421, 7.801], [7.224, 1.848, 14.106], [10.704, 6.486, 18.918], [9.327, 6.346, 15.103], [5.151, 3.009, 21.186], [1.269, 3.012, 22.661], [6.882, 8.235, 18.55], [4.122, 6.551, 17.546], [6.566, 4.764, 20.703], [4.036, 4.759, 20.898], [3.71, -0.492, 22.709], [10.703, 4.677, 17.004], [7.814, 1.258, 22.287], [1.516, 4.781, 18.52], [9.288, 4.759, 20.899], [7.815, 8.258, 22.287], [5.382, -0.568, 19.045], [2.701, 6.531, 18.966], [5.44, 6.539, 19.082], [8.96, 6.508, 22.71], [6.52, 3.012, 22.658], [6.563, 1.262, 20.701], [4.234, 3.277, 17.152], [2.566, 8.257, 22.288], [7.879, -0.381, 18.561], [10.673, 3.072, 19.07], [2.565, 4.758, 22.289], [5.152, 6.509, 21.188], [10.695, 8.281, 17.014], [9.416, 2.644, 15.298], [2.565, 1.258, 22.287], [1.269, -0.488, 22.66], [2.562, 2.759, 18.21], [10.402, 3.009, 21.187], [10.401, 6.511, 21.187], [1.268, 6.514, 22.663], [1.314, 1.263, 20.703], [7.717, 1.664, 16.782], [10.645, -0.592, 19.06], [9.376, 6.453, 17.074], [6.858, 4.779, 18.581], [4.037, 8.258, 20.899], [5.494, 4.934, 17.03], [9.362, 3.078, 17.372], [8.96, -0.492, 22.709], [5.032, 1.21, 17.2], [9.412, -0.647, 17.212], [2.963, 4.947, 17.055], [3.71, 6.506, 22.711], [4.037, 1.261, 20.898], [8.167, 4.701, 17.012], [9.287, 8.26, 20.898], [4.256, -0.65, 17.379], [3.711, 3.008, 22.712], [10.454, 1.204, 17.233], [10.401, -0.49, 21.185], [2.976, 8.184, 17.05], [6.656, 1.34, 18.539], [8.172, 8.198, 16.925], [5.15, -0.49, 21.186], [6.518, -0.487, 22.659], [1.316, 4.764, 20.704], [9.287, 1.26, 20.897], [6.518, 6.512, 22.662], [1.501, 8.232, 18.538], [1.315, 8.262, 20.703], [2.621, -0.287, 18.449], [5.48, 8.225, 17.06], [7.816, 4.758, 22.288], [6.566, 8.262, 20.704], [7.96, 6.509, 18.749], [5.395, 3.087, 18.974], [8.961, 3.008, 22.711], [1.317, 1.254, 18.659], [10.418, 2.515, 11.769], [7.935, 2.967, 18.886], [7.842, 8.16, 14.292], [8.885, -0.062, 15.301], [10.045, 4.449, 13.754], [5.939, 3.781, 13.754], [4.281, 2.995, 15.25], [3.209, 0.973, 14.583]]}, "run_times": ["melt and quench of 2 cells with the learned potential PET-MAD, 64 runs (152 atoms): 2,760 to 8,044 s each on 4 vCPUs (AMD EPYC).", "r²SCAN relaxation, 127 runs (152 atoms): 263 to 1,882 s each on 16 vCPUs (AMD EPYC, Intel Xeon).", "HSE06 single point, 4 runs (152 atoms): 665 to 1,235 s each on 16 vCPUs (AMD EPYC, Intel Xeon)."]}